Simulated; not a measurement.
{"formula": "Ca2MnNi3As4", "space_group": "P-4m2", "property": "band gap", "method": {"name": "HSE06, without phonons or spin–orbit coupling", "program": "dft", "known_error": "In our tests HSE06 closed several narrow gaps, of up to 0.3 eV, and an optical one of 0.75 eV. A zero can also be false where the real crystal has a lower symmetry."}, "notes": ["The run keeps the crystal's symmetry, so it could miss a gap that needs orbitals or charges to order.", "The remaining notes are on the crystal's structure and ground state.", "r²SCAN can give a metal moments that are too large, or that the real one lacks, and can choose the wrong order."], "structure": {"cell": {"a": 4.142, "c": 9.829}, "sites": [["Ca", "2g", 0, 0.5, 0.2596], ["Mn", "1a", 0, 0, 0], ["Ni", "1b", 0.5, 0.5, 0], ["Ni", "2g", 0, 0.5, 0.6165], ["As", "1c", 0.5, 0.5, 0.5], ["As", "1d", 0, 0, 0.5], ["As", "2g", 0, 0.5, 0.8579]], "relaxed_in": "r²SCAN", "starting_structure": "a calculated one from the Alexandria database"}, "values": {"band_gap_eV": 0.0}, "ground_state": {"method": "r²SCAN", "program": "dft", "energy_above_hull_meV_per_atom": 34, "band_gap_eV": 0.0, "magnetic_order": "ferromagnetic"}, "notes_on_the_results": {"notes": ["Neither spin has a gap at the Fermi level in HSE06."]}, "run_times": {"this_property": ["HSE06 single point with band energies (10 atoms, 147 k-points, bands at 7 k-points, spin-polarised): 88 s on 16 vCPUs (AMD EPYC).", "HSE06 single point (10 atoms, 147 k-points, spin-polarised): 62 s on 16 vCPUs (AMD EPYC).", "Together these used 40 vCPU-minutes."]}}